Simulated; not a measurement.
{"formula": "Cs3CrCl7", "space_group": "P2_1/c", "property": "plasma frequency and Fermi velocity", "method": {"name": "r²SCAN+U+rVV10 (U = 1 eV on Cr)", "program": "The DFT code and BoltzTraP2 26.3.1", "known_error": "In our tests on 28 metals, its plasma frequencies missed the measured ones by 13% in the median and were mostly too high, most of all in the magnets Fe and FeSn, at 1.7 and 2.6 times the measured."}, "notes": ["BoltzTraP2 interpolated the bands from 252 irreducible k-points. The sums over the Fermi surface are at 300 K, without spin–orbit coupling. The plasma frequency is Drude's, unscreened. All electrons are taken to have one mean free path λ, which isn't calculated. Correlations that make electrons heavier are left out.", "These figures depend on the U, and this method can leave a real Mott insulator metallic.", "These are the figures of the magnetic order that is given, and can change much with that order.", "The remaining notes are on the crystal's structure and ground state.", "r²SCAN+U+rVV10 can choose the wrong magnetic order, or give one to a crystal that really has none.", "With a U, an order of the d orbitals can distort a crystal far more than it really does."], "caution": "The crystal's structure or ground state is in some doubt; see the notes after the results.", "structure": {"cell": {"a": 7.116, "b": 10.45, "c": 9.062, "beta": 90.16}, "sites": [["Cs", "2a", 0, 0, 0], ["Cs", "4e", 0.4991, 0.1855, 0.6664], ["Cr", "2c", 0, 0, 0.5], ["Cl", "2b", 0.5, 0, 0], ["Cl", "4e", 0.0002, 0.6759, 0.8487], ["Cl", "4e", 0.2295, 0.593, 0.1461], ["Cl", "4e", 0.2314, 0.0926, 0.3552]], "relaxed_in": "r²SCAN+U+rVV10 (U = 1 eV on Cr)", "starting_structure": "a calculated one from the Alexandria database"}, "values": {"plasma_frequency_eV": 0.28, "rms_fermi_velocity_1e5_m_per_s": 0.49, "resistivity_times_mean_free_path_1e-16_ohm_m2": 346, "lowest_plasma_frequency_eV": 0.21, "highest_plasma_frequency_eV": 0.35, "resistivity_times_mean_free_path_along_best_axis_1e-16_ohm_m2": 239, "resistivity_times_mean_free_path_along_worst_axis_1e-16_ohm_m2": 523, "spin_polarisation_of_current_percent": 99}, "ground_state": {"method": "r²SCAN+U+rVV10", "program": "dft", "energy_above_hull_meV_per_atom": 71, "magnetic_order": "ferromagnetic"}, "notes_on_the_results": {"notes": ["The plasma frequency is 0.35 eV along c, 0.26 along a and 0.21 along b, with a root mean square of 0.28.", "The resistivity times λ is 239 × 10⁻¹⁶ Ω m² along c, 388 along a and 523 along b, with a harmonic mean of 346.", "The mean plasma frequency is 0.28 eV for the majority spin and 0.02 eV for the minority spin, which add in squares. In these sums the two spins have 0.37 and 0.00 states per eV and atom. With one relaxation time, the current's spin polarisation is 99%, in favour of the majority spin.", "The remaining notes are on the crystal's structure and ground state.", "The crystal's structure is within 0.1 Å of space group Pbam.", "The crystal's relaxation began in space group P4/mbm with 22 atoms in the primitive cell, and didn't keep that symmetry.", "The ground state's Fermi level lies about 0.2 eV below a gap of about 2.4 eV, with 2 holes between them for every 22 atoms.", "The crystal comes out as a metal with its U, which suits insulators: a U favours moments, and an order of charges or orbitals that would open a gap can be missed."]}, "run_times": {"this_property": ["r²SCAN+U+rVV10 single point with band energies, 5 runs (22 atoms, 192 k-points, spin-polarised): from 70 s (bands at 42 k-points) to 4.6 min (bands at 320 k-points) on 16 vCPUs, summing to 14 min.", "BoltzTraP2, band interpolation and Boltzmann transport, 3 runs (22 atoms): from 3 s (26 bands, 105 irreducible k-points) to 4 s (26 bands, 252 irreducible k-points) on 4 vCPUs (AMD EPYC), summing to 11 s.", "Together these used 3.7 vCPU-hours."]}}